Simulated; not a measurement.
{"material": "amorphous Sn₅₇Zn₂₅In₁₈ oxide", "family": "amorphous oxide semiconductors", "design": {"base": "Sn", "second": "In", "second_percent": 18, "third": "Zn", "third_percent": 25, "fourth": null, "fourth_percent": 0}, "nominal_atomic_percent": {"In": 6.77, "O": 62.41, "Sn": 21.43, "Zn": 9.4}, "method": "One cell of this glass, which learned potentials quenched from the melt and DFT then relaxed. One cell's values scatter about the glass's. Springs kept the hot anions from pairing. So fast a quench leaves more disorder than a real glass has, and the composition may really crystallise or unmix. VASP then calculated the cells in r²SCAN+rVV10 at one k-point, without spin. A cell counts as relaxed if no force is over 0.15 eV/Å. A learned potential proposes how the ions follow a strain or a field, and directions in which it slides are pinned. That can leave one cell's modulus a fifth too high. The moduli are Voigt's averages, an upper bound. Neighbours are counted within 1.32 times the cation's usual distance to its three nearest anions, and their means are over the cations. The mean bond length averages each kind of bond's median. The formation energy is from the elements' crystals and molecules, whose runs had their own cutoff and k-meshes, with no correction. The electrons' responses are plain r²SCAN's. The spectrum is of independent electrons on a finer mesh, with the empty bands raised by HSE06's shift. Tauc's line is fitted where α is 30,000 to 200,000 per cm, and no gap is given where it ends well below the cells' lowest transitions. The index is at 633 nm, from ε∞ in a finite field, with that spectrum's dispersion.", "check_against_measurements": {"summary": "Against measurements on dense films and bulk glasses of oxides and oxynitrides, this method's mean error, and its root-mean-square error in a change, were: density 1% low and 5% (45 cases); Young's modulus 18% low and 21% (29 cases); index 1% high and 3% (34 cases); dielectric constant κ 3% low and 37% (76 cases); Tauc gap 13% low and 23% (31 cases, and 1 with no value). Over amorphous materials of all sorts, they were 1% high and 2% for 50 bond lengths, and 1% high and 13% for 53 coordination numbers. No formation energy or thermal conductivity was compared.", "properties": {"density": {"bar": "met", "least_change_taken_as_resolved": "12%"}, "Young's modulus": {"bar": "missed, with an error in a change of 21% (23% among films), against a bar of 11% and 64% for predicting no change", "least_change_taken_as_resolved": "26%"}, "refractive index": {"bar": "missed, with an error in a change of 4.1% among films, against a bar of 3.5% and 19% for predicting no change", "least_change_taken_as_resolved": "7%"}, "dielectric constant κ": {"bar": "missed, with an error in a change of 37% (45% among films), against a bar of 15% and 90% for predicting no change", "least_change_taken_as_resolved": "57%"}, "mean bond length": {"bar": "missed, with an error in a change of 2.7% among films, against a bar of 2% and 22% for predicting no change", "least_change_taken_as_resolved": "4%"}, "mean coordination number": {"bar": "missed, with an error in a change of 13% (15% among films), against a bar of 10% and 69% for predicting no change", "least_change_taken_as_resolved": "17%"}}}, "atoms_in_the_cell": {"In": 6, "O": 63, "Sn": 22, "Zn": 10}, "density_g_per_cm3": 6.527, "youngs_modulus_gpa": 123.75, "mean_coordination": 5.684, "mean_bond_length_angstrom": 2.088, "formation_energy_ev_per_atom": -1.716, "bulk_modulus_gpa": 113.413, "shear_modulus_gpa": 46.941, "failures": [], "structure_from_the_learned_potential": {"cubic_cell_side_angstrom": 10.829, "positions_angstrom": {"In": [[0.833, 6.19, 9.843], [8.837, 8.191, 8.544], [4.707, 0.316, 5.184], [6.35, 7.704, 6.253], [7.722, 3.483, 1.067], [9.836, 1.04, 1.358]], "O": [[2.612, 9.713, 1.362], [7.846, 9.115, 6.828], [10.584, 9.99, 1.597], [4.571, 6.29, 2.051], [0.739, 1.6, 3.948], [2.271, 6.62, 8.161], [5.57, 3.952, 3.587], [10.509, 5.249, 8.148], [0.17, 8.409, 3.921], [2.619, 7.737, 3.148], [0.265, 4.368, 10.611], [1.236, 10.347, 9.176], [4.757, 6.68, 4.994], [9.485, 2.968, 2.289], [8.257, 3.725, 7.899], [0.873, 4.362, 3.311], [1.746, 8.014, 10.414], [8.59, 4.337, 4.567], [2.158, 8.868, 6.514], [6.626, 1.124, 5.687], [4.4, 1.679, 6.891], [2.876, 4.178, 7.155], [4.219, 6.645, 10.342], [7.408, 5.452, 1.99], [10.004, 6.526, 2.394], [8.941, 2.195, 10.485], [8.237, 9.741, 3.98], [9.681, 6.826, 5.429], [9.479, 10.08, 9.381], [2.054, 6.08, 1.295], [7.876, 6.451, 7.409], [5.257, 8.749, 0.889], [0.976, 1.941, 1.162], [3.92, 9.447, 9.226], [3.926, 1.512, 3.53], [7.239, 7.042, 4.399], [6.453, 3.884, 6.016], [0.065, 8.038, 7.946], [5.602, 3.747, 0.645], [3.215, 3.339, 1.716], [10.733, 3.963, 6.0], [6.335, 1.651, 9.146], [7.308, 7.246, 9.945], [1.479, 0.999, 6.798], [7.911, 0.154, 0.925], [3.287, 1.678, 9.455], [5.432, 10.01, 3.381], [8.424, 4.864, 10.405], [8.894, 1.683, 4.699], [6.398, 9.973, 9.474], [4.903, 0.802, 0.929], [7.96, 8.16, 1.914], [1.621, 6.582, 5.257], [8.897, 1.019, 7.47], [9.93, 7.404, 10.391], [2.719, 10.091, 4.29], [5.531, 4.356, 8.59], [2.878, 4.433, 9.892], [0.551, 2.315, 8.8], [6.941, 2.039, 2.608], [5.18, 7.123, 7.986], [10.455, 10.118, 6.062], [4.84, 9.222, 5.971]], "Sn": [[5.935, 5.894, 3.426], [4.827, 0.425, 9.793], [9.04, 5.087, 6.461], [7.168, 2.832, 4.481], [10.279, 3.11, 4.249], [6.863, 9.837, 2.078], [0.302, 8.121, 5.978], [1.089, 6.368, 3.189], [8.978, 7.835, 3.683], [2.637, 2.279, 7.666], [3.396, 8.184, 4.997], [3.918, 5.5, 8.419], [8.527, 6.602, 0.745], [2.164, 8.707, 8.536], [10.702, 0.414, 8.041], [3.89, 4.93, 0.725], [5.533, 8.189, 9.744], [9.794, 3.599, 9.246], [5.024, 2.486, 2.127], [6.184, 2.704, 7.514], [3.307, 7.849, 1.144], [8.415, 10.791, 5.773]], "Zn": [[2.113, 2.184, 2.812], [1.212, 0.175, 5.118], [1.882, 2.631, 10.476], [0.273, 3.838, 1.546], [0.089, 9.308, 10.675], [7.939, 0.47, 9.689], [7.141, 5.396, 8.919], [1.268, 5.193, 6.699], [1.236, 9.624, 2.738], [3.886, 10.61, 2.38]]}}, "structure_relaxed_by_dft": {"cubic_cell_side_angstrom": 10.808, "positions_angstrom": {"In": [[0.813, 6.189, 9.79], [8.817, 8.188, 8.534], [4.698, 0.316, 5.191], [6.342, 7.69, 6.243], [7.702, 3.466, 1.062], [9.82, 1.039, 1.375]], "O": [[2.601, 9.694, 1.339], [7.832, 9.106, 6.819], [10.544, 9.962, 1.602], [4.577, 6.271, 2.029], [0.707, 1.58, 3.92], [2.273, 6.607, 8.12], [5.552, 3.941, 3.574], [10.476, 5.241, 8.123], [0.164, 8.407, 3.921], [2.631, 7.714, 3.137], [0.266, 4.377, 10.589], [1.251, 10.343, 9.15], [4.742, 6.661, 4.98], [9.455, 2.975, 2.282], [8.237, 3.709, 7.874], [0.872, 4.351, 3.311], [1.747, 7.989, 10.387], [8.561, 4.336, 4.562], [2.153, 8.865, 6.497], [6.614, 1.12, 5.687], [4.405, 1.668, 6.9], [2.889, 4.17, 7.109], [4.213, 6.623, 10.306], [7.394, 5.431, 1.989], [9.993, 6.518, 2.39], [8.93, 2.187, 10.471], [8.224, 9.73, 3.977], [9.668, 6.806, 5.418], [9.473, 10.07, 9.362], [2.051, 6.055, 1.291], [7.856, 6.444, 7.394], [5.247, 8.728, 0.887], [0.961, 1.935, 1.164], [3.918, 9.432, 9.2], [3.917, 1.507, 3.534], [7.231, 7.028, 4.394], [6.42, 3.875, 6.001], [0.068, 8.006, 7.94], [5.59, 3.725, 0.63], [3.201, 3.325, 1.703], [10.714, 3.938, 5.994], [6.331, 1.658, 9.157], [7.291, 7.234, 9.938], [1.464, 1.035, 6.77], [7.899, 0.157, 0.927], [3.286, 1.664, 9.442], [5.413, 9.968, 3.395], [8.406, 4.854, 10.381], [8.874, 1.679, 4.689], [6.399, 9.947, 9.437], [4.9, 0.787, 0.937], [7.933, 8.141, 1.913], [1.625, 6.569, 5.239], [8.878, 1.045, 7.454], [9.909, 7.398, 10.372], [2.699, 10.07, 4.267], [5.523, 4.344, 8.571], [2.883, 4.404, 9.85], [0.545, 2.315, 8.795], [6.919, 2.01, 2.614], [5.175, 7.108, 7.963], [10.433, 10.099, 6.073], [4.825, 9.202, 5.974]], "Sn": [[5.927, 5.882, 3.419], [4.829, 0.421, 9.78], [9.024, 5.08, 6.452], [7.146, 2.824, 4.473], [10.25, 3.108, 4.24], [6.844, 9.828, 2.083], [0.303, 8.106, 5.972], [1.097, 6.353, 3.179], [8.962, 7.83, 3.675], [2.644, 2.284, 7.658], [3.387, 8.17, 4.986], [3.915, 5.489, 8.392], [8.513, 6.587, 0.746], [2.161, 8.695, 8.519], [10.684, 0.428, 8.028], [3.876, 4.913, 0.711], [5.523, 8.171, 9.723], [9.77, 3.594, 9.235], [5.009, 2.475, 2.121], [6.208, 2.695, 7.511], [3.304, 7.833, 1.135], [8.401, 10.778, 5.767]], "Zn": [[2.109, 2.184, 2.825], [1.204, 0.176, 5.107], [1.88, 2.607, 10.463], [0.278, 3.835, 1.538], [0.09, 9.292, 10.66], [7.932, 0.475, 9.676], [7.122, 5.392, 8.906], [1.277, 5.176, 6.664], [1.227, 9.626, 2.726], [3.861, 10.579, 2.391]]}}, "run_times": ["melt and quench on the learned potential PET-MAD-S 1.6 (with VASP's single points, to correct its pressure), 6 runs (96 to 101 atoms): 2,641 to 5,629 s each on 16 vCPUs (AMD EPYC).", "r²SCAN+rVV10 relaxation in VASP, 6 runs (96 to 101 atoms): 458 to 2,702 s each on 16 vCPUs (AMD EPYC).", "r²SCAN response to a field in VASP, 4 runs (96 to 101 atoms): 1,163 to 3,807 s each on 16 vCPUs (AMD EPYC).", "r²SCAN+rVV10 force constants in VASP, 4 runs (96 to 101 atoms): 1,861 to 2,364 s each on 16 vCPUs (AMD EPYC, Intel Xeon).", "r²SCAN+rVV10 elastic constants in VASP, 6 runs (96 to 101 atoms): 1,252 to 4,284 s each on 16 vCPUs (AMD EPYC, Intel Xeon).", "HSE06 levels in VASP, 4 runs (96 to 101 atoms): 234 to 392 s each on 16 vCPUs (Intel Xeon).", "r²SCAN optical spectrum in VASP, 4 runs (96 to 101 atoms): 977 to 2,040 s each on 16 vCPUs (AMD EPYC, Intel Xeon)."]}